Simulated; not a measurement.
{"formula": "C12H14N2O5", "space_group": "P-1", "property": "orbital make-up of the electronic states", "method": {"name": "r²SCAN+rVV10, with Löwdin's projections of the states", "program": "our DFT code", "known_error": "In our tests on 61 crystals, our DFT code and VASP agreed within 0.05 eV on a centre and 1 point on a share nine times in ten, but another choice of orbitals often changes a share by 10 to 60% of itself, and typically moves a centre by 0.1 eV, or by 0.3 for an early metal's d and 0.7 for a metal's p."}, "notes": ["Our DFT code projects the states on free atoms' orbitals, made orthogonal by Löwdin's method, and our own script averages over energy, so counts and shares are approximate.", "A shell's centre is the mean energy of the middle 80% of its filled states, over all its element's atoms, and its marks are the means around their 10% and 90% points. Its count includes its share of the bonds, so a formally empty shell has one too.", "What a shell has below the lowest energy that is counted, as in the 2s bands of N, O and F, is left out, so its count can be short.", "Energies are from the valence-band top, and states are counted down to −12 eV. A shell may have gaps between its marks, so its centre is a mean and needn't be a level. Weight in a distant band can pull a mark far out, and the centre too.", "The shares of the highest filled and the lowest empty state are means over any states that are degenerate with them. Those within 0.3 eV can differ, since a flatter band nearby can outweigh that state.", "The rest of the states lies in shells that aren't named, such as most elements' outer s, or in no orbital, as between the atoms.", "The remaining notes are on the crystal's structure and ground state.", "In a crystal of molecules, the gap in r²SCAN+rVV10 was typically 35 to 45% narrower than by G₀W₀ in our tests."], "structure": {"cell": {"a": 6.389, "b": 6.858, "c": 13.815, "alpha": 93.97, "beta": 97.62, "gamma": 103.51}, "sites": [["C", "2i", 0.0042, 0.2643, 0.1253], ["C", "2i", 0.1299, 0.1977, 0.2131], ["C", "2i", 0.1548, 0.3287, 0.0501], ["C", "2i", 0.2168, 0.0203, 0.1811], ["C", "2i", 0.2356, 0.4303, 0.4766], ["C", "2i", 0.2519, 0.3262, 0.5584], ["C", "2i", 0.261, 0.6373, 0.4909], ["C", "2i", 0.2928, 0.4278, 0.6526], ["C", "2i", 0.2998, 0.7423, 0.5837], ["C", "2i", 0.307, 0.1959, 0.035], ["C", "2i", 0.3149, 0.636, 0.6649], ["C", "2i", 0.3157, 0.3094, 0.7385], ["H", "2i", 0.0254, 0.1522, 0.2681], ["H", "2i", 0.0643, 0.6112, 0.8521], ["H", "2i", 0.0642, 0.3356, 0.9779], ["H", "2i", 0.1334, 0.8604, 0.9073], ["H", "2i", 0.083, 0.8841, 0.1628], ["H", "2i", 0.205, 0.3537, 0.4032], ["H", "2i", 0.2327, 0.1648, 0.5494], ["H", "2i", 0.2653, 0.3233, 0.2467], ["H", "2i", 0.2591, 0.4807, 0.0721], ["H", "2i", 0.3173, 0.9032, 0.5934], ["H", "2i", 0.3321, 0.9871, 0.2393], ["H", "2i", 0.3439, 0.7149, 0.7379], ["H", "2i", 0.3643, 0.3328, 0.8807], ["H", "2i", 0.4295, 0.9691, 0.0797], ["O", "2i", 0.2109, 0.6532, 0.3233], ["O", "2i", 0.2528, 0.9291, 0.4178], ["O", "2i", 0.3111, 0.1301, 0.7292], ["O", "2i", 0.3432, 0.4189, 0.8237], ["O", "2i", 0.4146, 0.2146, 0.9645], ["N", "2i", 0.241, 0.7476, 0.4046], ["N", "2i", 0.3286, 0.0589, 0.0961]], "relaxed_in": "r²SCAN+rVV10", "starting_structure": "a measured one from the Crystallography Open Database"}, "values": {"filled_shells": {"C 2p": {"electrons_per_atom": 2.7, "centre_eV": -4.32, "lower_mark_eV": -8.7, "upper_mark_eV": -1.0}, "H 1s": {"electrons_per_atom": 0.7, "centre_eV": -4.87, "lower_mark_eV": -9.6, "upper_mark_eV": -1.7}, "O 2p": {"electrons_per_atom": 4.5, "centre_eV": -3.09, "lower_mark_eV": -7.7, "upper_mark_eV": -0.4}, "N 2p": {"electrons_per_atom": 2.8, "centre_eV": -5.79, "lower_mark_eV": -9.2, "upper_mark_eV": -0.2}}, "shares_within_0.3_eV_of_the_valence_band_top_percent": {"O 2p": 47, "N 2p": 28, "C 2p": 15, "H 1s": 8, "the rest": 2}, "shares_within_0.3_eV_of_the_conduction_band_bottom_percent": {"O 2p": 42, "C 2p": 33, "N 2p": 22, "the rest": 3}, "shares_of_the_highest_filled_state_percent": {"N 2p": 46, "O 2p": 33, "H 1s": 10, "C 2p": 10, "the rest": 1}, "shares_of_the_lowest_empty_state_percent": {"O 2p": 39, "C 2p": 37, "N 2p": 21, "the rest": 2}}, "ground_state": {"method": "r²SCAN+rVV10", "program": "our DFT code", "energy_above_hull_meV_per_atom": 256, "magnetic_order": "none"}, "notes_on_the_results": {"notes": ["The remaining notes are on the crystal's structure and ground state.", "Its volume ends 7% smaller than in the measured structure from which it began. The calculation leaves out thermal and zero-point expansion."]}, "run_times": {"this_property": ["Our DFT code, r²SCAN+rVV10 single point with density of states (66 atoms, 48 k-points, 324-point k-mesh for the density of states): 2.2 min on 16 vCPUs (AMD EPYC)."]}}